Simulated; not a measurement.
{"step": "Si• + NH₃ → Si–NH₂ + H", "site": "a dangling bond on Si, backed by three O", "place": "3.6 Å into the amorphous SiO₂ from interface 2, Si(001) under SiO₂", "stack": "SiO₂ on Si(001) (model 3)", "series": ["a molecule that passivates one dangling bond and frees an H atom (at H113, a dangling bond on Si, backed by three O) in a stack of SiO₂ on Si(001) (model 3), by the molecule", "the step X• + NH₃ → X–NH₂ + H (X is the site's own atom), at the dangling bonds in a stack of SiO₂ on Si(001) (model 3)", "X• + NH₃ → X–NH₂ + H (X is the site's own atom), at the dangling bond that H113 leaves in a stack of SiO₂ on Si(001) (model 3), and in stacks of the same bonding, by the channel's share of Ge"], "model": "The clean cell has 208 atoms and is 10.9 × 10.9 Å in the plane. It repeats 18 Å of Si and 12 Å of amorphous SiO₂, with no vacuum. In the plane the Si has r²SCAN's lattice constant (a = 5.444 Å). The film is one small, fully bonded network of about 2.2 g/cm³, which stands in for the glass. The channel's atoms with one, two and three bonds to O number 2, 5 and 2 at interface 1, and 2, 5 and 0 at interface 2. The cell is one of 48 networks that were annealed by switching bonds under a model of springs, with six H atoms on chosen sorts of site. The learned potential PET-MAD relaxed the lowest, and r²SCAN chose among eight for a low energy, a clean gap, a small field in the channel and a usual density. The cell was aged until 47 anneals and pushes with PET-MAD proposed nothing that r²SCAN put 0.01 eV lower. r²SCAN then relaxed its atoms and its period. A real interface has many local structures, and this is only one. The disorder of so small a cell leaves a built-in field of about 0.5 V/nm in the film, in HSE06, which shifts its levels with depth.", "method": "Plane-wave PAW DFT in our DFT code, with waves that fade out about a cutoff of 510 eV and end at 561, the one k-point (¼, ¼, ¼) and 0.01 eV of Gaussian smearing. A model of springs sketched routes for this step, with its possible partners and the sides from which they meet. PET-MAD and another learned potential followed those, and proposed 8 routes. The meta-GGA r²SCAN took a single point at each one's top, and relaxed the ends of each, with all atoms free in a fixed lattice. It ran a climbing-image nudged elastic band of five inner images on 3 of them, and the one with about the lowest top is given, with a preference for the named bonds and for low ends. The screened hybrid HSE06 then relaxed that route's ends and band again. The values in the double range-separated hybrid HISS and the long-range corrected hybrid LC-ωPBE are single points on HSE06's structures. The values in r²SCAN+rVV10 and the GGA RPBE are single points on r²SCAN's structures. The periodic images of each stage's fitted dipole are removed by this study's own model of layered dielectrics. Every functional's start, top and end were solved with a search for lower electronic states. This is one step at one site of one model, and another mechanism can be lower. The energies have no vibrations, tunnelling or temperature.", "known_errors": "Against 10 measured activation energies of H₂'s reaction with dangling bonds and of the H's loss, with zero-point terms, HSE06 was 0.35 eV off on average (16% of their size). That missed our marks, but beat predicting no change between like cases. The others' mean misses were: HISS 0.36 eV (17%), r²SCAN 0.39 eV (18%). At the Si and Ge of a channel, its barriers counted from H₂ in the gas were on average 0.33 eV too low (21%), and its energies to free an H atom 0.48 eV too high (18%). Some of the measured barriers count from H₂ dissolved in the oxide, which could move that first error by 0.1 eV (6%) either way. Those are all in Si, SiGe, SiC or SiO₂, and no other material's, passivant's or step's energy was checked. In 162 cases drawn at random, a wider search from another seed found a top over 0.1 eV lower in r²SCAN for 11, by up to 1.05 eV (65% of its barrier). In 124 cases, VASP's r²SCAN barrier on the same structures differed by 0.01 eV on average (0.9%). A site alone was relaxed once from the clean stack's structure, with no search for lower forms. ", "notes": ["In HSE06 and r²SCAN the step between the relaxed ends differs from its name, as Si112–N209 is bonded at both ends.", "In r²SCAN another route's end, with the products placed otherwise, lies 1.12 eV under this one's, so the barrier from there is that much higher.", "In HSE06, HISS, r²SCAN, r²SCAN+rVV10 and RPBE the start has an electron in the stack's own bands, or on atoms further from the site. Its energy then may depend on this thin cell, so no barrier or reaction energy uses it.", "In LC-ωPBE the start has spin or a change of bonds elsewhere in the stack. Its energy then depends on this thin cell, so no barrier or reaction energy uses it."], "conventions": "The reaction energy is the end's less the start's. Each is this route's own local minimum, with the reactants or the products side by side, and their lowest form can lie well under it. Atoms keep their numbers in the clean stack, but for added ones and the site's own H, which follow those, and z runs across the layers. Each near atom is given in one periodic image, so a bond may cross the cell's edge. An IAO charge is an atom's charge in our DFT code's intrinsic atomic orbitals.", "bonds_in_HSE06": {"broken": ["N209–H212"]}, "reverse_barrier_eV": {"HSE06": 0.41, "HISS": 0.57, "LC-ωPBE": 0.58, "r²SCAN": 0.27, "r²SCAN+rVV10": 0.26, "RPBE": 0.17}, "eV over the neutral dangling bond alone and NH₃ in the gas": {"top": {"HSE06": 0.36, "HISS": 0.38, "LC-ωPBE": 0.46, "r²SCAN": 0.06, "r²SCAN+rVV10": -0.17, "RPBE": 0.6}, "end": {"HSE06": -0.05, "HISS": -0.19, "LC-ωPBE": -0.12, "r²SCAN": -0.21, "r²SCAN+rVV10": -0.43, "RPBE": 0.43}}, "paths": {"HSE06": {"distance_along_it_angstrom": [0.0, 0.02, 1.53, 2.83, 3.59, 4.76, 5.61], "uncorrected_energy_eV": [0.0, 0.0, 1.8, 1.44, 1.43, 1.45, 1.39], "lengths_angstrom": {"Si112–N209": [1.86, 1.86, 1.75, 1.68, 1.68, 1.68, 1.68], "N209–H212": [1.02, 1.02, 1.53, 2.59, 2.87, 2.97, 2.95]}}, "r²SCAN": {"distance_along_it_angstrom": [0.0, 1.12, 1.84, 3.05, 4.33, 5.59, 6.73], "uncorrected_energy_eV": [0.0, 0.07, 1.58, 1.36, 1.34, 1.34, 1.32], "lengths_angstrom": {"Si112–N209": [1.86, 1.87, 1.74, 1.69, 1.68, 1.68, 1.68], "N209–H212": [1.02, 1.02, 1.57, 2.43, 2.69, 2.89, 2.96]}}}, "hydrogen's_vibrations_in_r²SCAN": {"moving_atoms_with_all_others_held": ["H212"], "harmonic_modes_per_cm": {"start": [1111, 1213, 3277], "top": ["1062i", 339, 514], "end": [168, 222, 309]}, "zero_point_energy_to_add_eV": {"barrier": {"H": -0.294, "D": -0.208}, "reverse_barrier": {"H": 0.01, "D": 0.007}, "reaction_energy": {"H": -0.304, "D": -0.215}}}, "rates": {"about": "Estimates as (kT/h) exp(−barrier/kT), with any zero-point term above, and with no entropy or tunnelling. They are for atoms that already lie as at that end, so the supply of a reactant isn't in them. A barrier under 0.15 eV has none, nor has a path with no top between its ends, or an end that is held or that lies over a dip. The isotope ratio is from the harmonic partition functions of the modes above. An error of 0.1 eV is a factor of 18 at 125 °C, and of 6 at 400 °C.", "reverse at 125 °C": {"log10_per_second": {"HSE06": 7.6, "HISS": 5.6, "LC-ωPBE": 5.5, "r²SCAN": 9.4, "r²SCAN+rVV10": 9.5, "RPBE": 10.6}, "spread_in_decades": 5.1, "rate_over_that_with_D_for_every_moving_H": 1.3}, "reverse at 400 °C": {"log10_per_second": {"HSE06": 10.0, "HISS": 8.8, "LC-ωPBE": 8.7, "r²SCAN": 11.1, "r²SCAN+rVV10": 11.1, "RPBE": 11.8}, "spread_in_decades": 3.1, "rate_over_that_with_D_for_every_moving_H": 1.4}}, "electrons_in_HSE06": {"gap of Si, eV": 1.13, "start": {"iao_charges": {"N209": -0.76, "H210": 0.36, "H211": 0.38, "H212": 0.36, "Si112": 1.83}, "hirshfeld_spins": {"Si8": 0.03, "Si24": 0.02, "Si23": 0.02, "Si32": 0.02}}, "top": {"iao_charges": {"N209": -0.87, "H210": 0.33, "H211": 0.34, "H212": -0.06, "Si112": 1.79}, "hirshfeld_spins": {"H212": 0.46, "N209": 0.16}, "localised orbitals over the valence edge of Si": [{"eV": 1.44, "spin": "up", "filling": 0.99, "largest_shares": {"H212": 0.48, "N209": 0.17}}]}, "end": {"iao_charges": {"N209": -0.99, "H210": 0.32, "H211": 0.32, "H212": 0.01, "Si112": 1.78}, "hirshfeld_spins": {"H212": 0.82}, "localised orbitals over the valence edge of Si": [{"eV": -2.18, "spin": "up", "filling": 1.0, "largest_shares": {"N209": 0.34}}, {"eV": -2.17, "spin": "up", "filling": 1.0, "largest_shares": {"N209": 0.25}}]}}, "ends_in_HSE06": {"start": [{"atom": "N209", "bonds_angstrom": {"H211": 1.021, "H212": 1.024, "H210": 1.028, "Si112": 1.859}, "bond_angles_degrees": [106.6, 107.5, 107.9, 109.4, 111.4, 113.9]}, {"atom": "H210", "bonds_angstrom": {"N209": 1.028}}, {"atom": "H211", "bonds_angstrom": {"N209": 1.021}}, {"atom": "H212", "bonds_angstrom": {"N209": 1.024}}, {"atom": "Si112", "bonds_angstrom": {"O199": 1.58, "O195": 1.586, "O151": 1.603, "N209": 1.859}, "bond_angles_degrees": [102.2, 103.6, 104.3, 110.6, 115.3, 118.5]}], "end": [{"atom": "N209", "bonds_angstrom": {"H210": 1.006, "H211": 1.006, "Si112": 1.678}, "bond_angles_degrees": [112.1, 121.7, 121.8]}, {"atom": "H210", "bonds_angstrom": {"N209": 1.006}}, {"atom": "H211", "bonds_angstrom": {"N209": 1.006}}, {"atom": "H212", "bonds_angstrom": {}}, {"atom": "Si112", "bonds_angstrom": {"O195": 1.618, "O199": 1.623, "O151": 1.647, "N209": 1.678}, "bond_angles_degrees": [103.7, 107.6, 109.2, 109.8, 111.8, 114.8]}]}, "near_atoms_in_HSE06_angstrom": {"start": {"H212": [0.29, 0.17, 1.13], "N209": [-0.63, 0.48, 1.46], "H211": [-1.13, 0.88, 0.67], "H210": [-0.47, 1.24, 2.13], "Si112": [-1.54, -0.97, 2.18], "O143": [1.77, -1.42, 1.48], "O195": [-2.22, -1.61, 0.89], "O206": [1.25, -1.12, -2.77], "O151": [-0.39, -1.93, 2.74], "O145": [-2.88, -1.16, -1.57], "Si130": [0.95, -2.67, 2.15], "O163": [3.55, 0.5, 0.67], "Si140": [3.27, -0.75, 1.66], "Si121": [-2.98, -2.24, -0.39], "O158": [1.57, 3.08, -1.57], "O164": [0.47, -3.74, 1.03], "O172": [1.02, 1.35, -3.55], "O114": [-1.97, 3.33, -1.16], "O199": [-2.54, -0.31, 3.21], "H115": [-1.64, 3.89, -0.44], "O202": [1.73, 1.97, 3.43], "Si127": [1.08, 2.9, -3.11], "O178": [-0.45, 3.15, 2.97], "O170": [3.32, -0.15, 3.16], "O192": [-2.96, 0.44, -3.6], "O162": [-2.83, 3.23, 1.88], "O157": [-0.39, 3.51, -3.31], "Si120": [2.53, 0.79, 4.24], "Si142": [-1.58, 4.14, 2.35], "Si133": [0.98, 3.38, 3.72], "Si129": [-3.51, 0.47, 4.3]}, "top, those over 0.1 Å from the start": {"H212": [0.0, 0.0, 0.0], "N209": [-0.8, 0.41, 1.24], "H211": [-1.45, 1.04, 0.78], "H210": [-0.14, 0.97, 1.76], "O143": [1.86, -1.51, 1.46], "O195": [-2.38, -1.73, 0.99]}, "end, those over 0.1 Å from the start": {"H212": [-0.76, 0.79, -1.52], "N209": [-0.84, 0.49, 1.42], "H211": [-0.36, 0.46, 0.54], "H210": [-0.57, 1.28, 1.98], "Si112": [-1.5, -0.89, 2.11], "O143": [1.81, -1.51, 1.43], "O195": [-2.26, -1.75, 0.97], "O114": [-2.12, 3.41, -1.23], "O199": [-2.52, -0.41, 3.28]}}, "other_routes_in_r²SCAN": ["Its top lies 0.01 eV over the given one's, and in it Si112–N209 doesn't change as named.", "Its top lies 0.04 eV over the given one's, and in it Si112–N209 doesn't change as named."], "run_times": ["r²SCAN relaxation in our DFT code (208 atoms): 37 s on 16 vCPUs (AMD EPYC).", "r²SCAN single point with a search for lower states in our DFT code, 5 runs (207 to 211 atoms): 67 to 408 s each on 16 vCPUs (AMD EPYC, Intel Xeon).", "sketches of the reaction's routes from a model of springs: 5 s on 2 vCPUs (Intel Xeon).", "searches for saddles and their ends with a learned potential, and not DFT (211 atoms): 179 s on one shared H100.", "r²SCAN single point in our DFT code, 8 runs (211 atoms): 55 to 192 s each on 16 vCPUs (AMD EPYC, Intel Xeon, Intel Xeon 6975P-C).", "r²SCAN relaxation of a reaction's end in our DFT code, 17 runs (207 to 211 atoms): 64 to 967 s each on 16 vCPUs (AMD EPYC, AMD EPYC 9755, Intel Xeon, Intel Xeon 6975P-C, Intel Xeon Platinum 8488C).", "search of the reaction's routes with the learned potential PET-MAD (211 atoms): 941 s on 16 vCPUs (AMD EPYC).", "r²SCAN elastic band in our DFT code, 3 runs (211 atoms): 4,245 to 9,443 s each on 16 vCPUs (Intel Xeon).", "HSE06 relaxation in our DFT code (208 atoms): 17 s on one H200.", "HSE06 single point with a search for lower states in our DFT code, 2 runs (207 to 208 atoms): 27 to 31 s each on one H200.", "HSE06 relaxation of a reaction's end in our DFT code, 2 runs (211 atoms): 746 to 806 s each on 16 vCPUs (Intel Xeon).", "HSE06 elastic band in our DFT code (211 atoms): 15,599 s on 32 vCPUs (AMD EPYC 9755).", "HSE06 single point with a search for lower states in our DFT code, 3 runs (211 atoms): 29 to 76 s each on one H100.", "HSE06 relaxation of a reaction's end in our DFT code (207 atoms): 17 s on one H200.", "HISS single point with a search for lower states in our DFT code, 3 runs (211 atoms): 41 to 74 s each on one H100.", "HISS single point with a search for lower states in our DFT code, 2 runs (207 to 208 atoms): 50 to 53 s each on one H200.", "RPBE single point with a search for lower states in our DFT code, 5 runs (207 to 211 atoms): 53 to 1,036 s each on 16 vCPUs (AMD EPYC, Intel Xeon).", "r²SCAN+rVV10 single point with a search for lower states in our DFT code, 5 runs (207 to 211 atoms): 80 to 1,022 s each on 16 vCPUs (AMD EPYC, Intel Xeon).", "LC-ωPBE single point with a search for lower states in our DFT code, 3 runs (211 atoms): 59 to 81 s each on one H100.", "LC-ωPBE single point with a search for lower states in our DFT code, 2 runs (207 to 208 atoms): 52 to 59 s each on one H200.", "r²SCAN displacements of hydrogen in our DFT code, 3 runs (211 atoms): 446 to 631 s each on 16 vCPUs (Intel Xeon)."]}